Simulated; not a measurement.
{"formula": "RbSrTiBr6", "space_group": "Cc", "property": "magnetic ground state among collinear orders", "method": {"name": "r²SCAN+U+rVV10 (U = 1.4 eV on Ti)", "program": "dft", "known_error": "On oxides and halides with a U in our tests, it told rightly whether a magnet has a net moment or is an antiferromagnet in 158 of 184, missed measured ordered moments by 0.3 μB on average, and gave an order to 10 of 11 that really have none. Its competing phases and elements may have used any of our builds. Put on one zero, their energies agreed within 0.13 meV per atom in nine of ten, but about one magnetic run in fifty ended in another state."}, "notes": ["The moments are spins alone, and a site's is that within a sphere whose radius is about 0.4 of its atom's shortest bond.", "In our tests on five chlorides and bromides, the gap in r²SCAN with a U was up to 1.5 eV too narrow.", "A U can give moments to a compound with one d electron that really has none, as it does the metal SrVO₃, and VO₂, whose ions really pair.", "With a U, an order of the d orbitals can distort a crystal far more than it really does."], "caution": "Some of these results are doubtful; see the notes after them.", "structure": {"cell": {"a": 7.247, "b": 12.765, "c": 12.229, "beta": 90.4}, "sites": [["Rb", "4a", 0, 0.0004, 0], ["Sr", "4a", 0.003, 0.3346, 0.3039], ["Ti", "4a", 0.004, 0.3326, 0.8573], ["Br", "4a", 0.086, 0.1648, 0.7431], ["Br", "4a", 0.2023, 0.4569, 0.7397], ["Br", "4a", 0.2061, 0.129, 0.2417], ["Br", "4a", 0.2728, 0.2774, 0.9835], ["Br", "4a", 0.2862, 0.2717, 0.4851], ["Br", "4a", 0.4521, 0.004, 0.482]], "relaxed_in": "r²SCAN+U+rVV10 (U = 1.4 eV on Ti)", "starting_structure": "a calculated one from the Alexandria database"}, "values": {"magnetic_order": "ferromagnetic", "kind_of_order_is_decided_in_this_method": false, "net_moment_μB_per_formula_unit": 1.0, "magnetisation_T": 0.041, "site_moments_μB": {"Ti": 0.88}, "list_of_orders": [{"order": "parallel spins", "energy_meV_per_magnetic_atom": 0}, {"order": "spins opposed in none of the Ti–Ti pairs at 7.25 Å, half at 7.39 Å and half at 7.46 Å", "energy_meV_per_magnetic_atom": 0.1}, {"order": "spins opposed in none of the Ti–Ti pairs at 7.25 Å, all at 7.39 Å and all at 7.46 Å", "energy_meV_per_magnetic_atom": 0.1}, {"order": "spins opposed in all of the Ti–Ti pairs at 7.25 Å, half at 7.39 Å and half at 7.46 Å", "energy_meV_per_magnetic_atom": 0.2}]}, "ground_state": {"method": "r²SCAN+U+rVV10", "program": "dft", "energy_above_hull_meV_per_atom": 43}, "notes_on_the_results": {"notes": ["By their coarse meshes of k-points, the list's energies can be several meV off.", "The crystal's relaxation moved far from the starting structure.", "The crystal's relaxation began in space group P-31c with 18 atoms in the primitive cell, and didn't keep that symmetry.", "The magnetic order is undecided, since the lowest states are too close to rank with confidence. One of them has opposed spins and no net moment, and the values are for another. The spins lie 7.2 Å or more apart and hardly couple, so they would be paramagnetic at all but the lowest temperatures.", "This is the lowest state found from 17 collinear starts. The list's distances and energies, per Ti, are from rougher runs with fewer k-points, on the structure relaxed from parallel spins. The gap depends on the order: in r²SCAN+U+rVV10 and on the same k-points, another state, with opposed spins and no net moment, has a gap that is 0.07 eV wider. In the rougher runs, an opposed order at +0.2 meV per Ti has a gap in r²SCAN+U+rVV10 that is 0.14 eV wider than parallel spins'. The list leaves out further states, from +0.3 up.", "The electrons with a U may settle in several states, and this is the lowest that a search found in this cell. The orbitals with a U have less symmetry than the starting structure, and the atoms were free to follow. A run that starts from free atoms' orbitals, with high parallel spins, ends instead in a metal. That lies 49 meV per atom above the lowest state that a search of the orbitals finds, with both on a starting guess that a learned potential had relaxed and DFT hadn't."]}}